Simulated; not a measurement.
{"formula": "Sc4Zn2GaAl", "space_group": "R-3m", "property": "orbital make-up of the electronic states", "method": {"name": "r²SCAN, with Löwdin's projections of the states", "program": "our DFT code", "known_error": "In our tests on 61 crystals, our DFT code and VASP agreed within 0.05 eV on a centre and 1 point on a share nine times in ten, but another choice of orbitals often changes a share by 10 to 60% of itself, and typically moves a centre by 0.1 eV, or by 0.3 for an early metal's d and 0.7 for a metal's p."}, "notes": ["Our DFT code projects the states on free atoms' orbitals, made orthogonal by Löwdin's method, and our own script averages over energy, so counts and shares are approximate.", "A shell's centre is the mean energy of the middle 80% of its filled states, over all its element's atoms, and its marks are the means around their 10% and 90% points. Its count includes its share of the bonds, so a formally empty shell has one too.", "In our tests against measurement (in arXiv:1505.05245 and arXiv:2007.11150), r²SCAN put the d states of Zn and Cd 1.6 to 3.2 eV too high.", "Energies are from the Fermi level, and states are counted down to −17 eV. A shell may have gaps between its marks, so its centre is a mean and needn't be a level. Weight in a distant band can pull a mark far out, and the centre too.", "Densities of states are of both spins, and are converged to about 5%, except beside narrow peaks and in dips. Those at the Fermi level are averaged over about 0.1 eV, so beside a steep edge they take in its tail.", "The rest of the states lies in shells that aren't named, such as most elements' outer s, or in no orbital, as between the atoms. Most metals' empty p shells aren't projected on, so their neighbours' counts and shares take in part of that weight.", "The d shell of Sc is wide enough to take in part of the neighbours' states, so its weight in the filled states and at the Fermi level can be too high."], "values": {"filled_shells": {"Sc 3d": {"electrons_per_atom": 2.0, "centre_eV": -1.7, "lower_mark_eV": -5.0, "upper_mark_eV": -0.2}, "Zn 3d": {"electrons_per_atom": 9.9, "centre_eV": -7.4, "lower_mark_eV": -7.5, "upper_mark_eV": -7.3}, "Ga 4s": {"electrons_per_atom": 1.3, "centre_eV": -6.63, "lower_mark_eV": -8.0, "upper_mark_eV": -4.2}, "Ga 4p": {"electrons_per_atom": 2.9, "centre_eV": -2.24, "lower_mark_eV": -5.0, "upper_mark_eV": -0.9}, "Al 3p": {"electrons_per_atom": 2.9, "centre_eV": -2.34, "lower_mark_eV": -5.3, "upper_mark_eV": -0.9}}, "states_at_the_fermi_level_per_eV_per_atom": 0.61, "mean_states_per_eV_per_atom_in_ranges_from_the_fermi_level": {"−1.5 to 0 eV": 0.56, "−0.3 to 0 eV": 0.6, "0 to 0.3 eV": 0.56, "0 to 1.5 eV": 0.85}, "shares_at_the_fermi_level_percent": {"Sc 3d": 84, "Ga 4p": 1, "Al 3p": 1, "Zn 3d": 1, "the rest": 12}, "states_at_the_fermi_level_per_eV_per_atom_of_its_element": {"Sc 3d": 1.03, "Zn 3d": 0.017, "Ga 4s": 0.011, "Ga 4p": 0.066, "Al 3p": 0.065}}, "structure": {"cell": {"a": 4.725, "c": 23.191}, "sites": [["Sc", "6c", 0, 0, 0.123], ["Sc", "6c", 0, 0, 0.3734], ["Zn", "6c", 0, 0, 0.2457], ["Ga", "3a", 0, 0, 0], ["Al", "3b", 0, 0, 0.5]], "relaxed_in": "r²SCAN", "starting_structure": "a calculated one from the Alexandria database"}, "ground_state": {"method": "r²SCAN", "program": "our DFT code", "energy_above_hull_meV_per_atom": 0, "magnetic_order": "none"}, "notes_on_the_results": {"notes": ["Within 1.5 eV of the Fermi level the density of states, per eV and atom and averaged over about 0.1 eV, is highest (1.49) at the upper end of that range. Within 1.5 eV of the Fermi level it is lowest (0.40) at +0.60 eV."]}, "run_times": {"this_property": ["Our DFT code, r²SCAN single point with density of states (8 atoms, 9×9×9 k-mesh, 16×16×16 k-mesh for the density of states): 38 s on 16 vCPUs (AMD EPYC)."]}}